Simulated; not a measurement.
{"formula": "ZnF2", "space_group": "P4_2/mnm", "property": "the optical frequencies, with the atoms that move in each", "method": {"name": "lattice dynamics at Γ, starting from the crystal as relaxed in PBEsol", "program": "our DFT code", "run_in": "PBEsol", "as_run": ["Our DFT code calculated the vibrations at Γ by perturbation theory in PBEsol, for the relaxed crystal."], "in_general": "The harmonic frequencies at the zone centre of the primitive cell are calculated in the ground state's own method and magnetic order, for a metal or an insulator. They leave out the longitudinal shift, anharmonicity and the rest of the zone, so they can't show that a crystal is stable. Against 15 or more crystals' measurements, r²SCAN's and HSE06's highest frequency was typically 2 or 3% off, more if soft. Our DFT code gives the force constants, or VASP the forces on displaced atoms, from which our own scripts take them. The scripts impose the crystal's symmetry and the acoustic sum rule, and find the modes."}, "notes": ["Our DFT code calculated the vibrations at Γ by perturbation theory in PBEsol, for the relaxed crystal."], "structure": {"cell": {"a": 4.718, "c": 3.128}, "sites": [["Zn", "2a", 0, 0, 0], ["F", "4f", 0.3039, 0.3039, 0]], "relaxed_in": "PBEsol", "starting_structure": "a measured one from the Crystallography Open Database"}, "values": {"lowest_optical_vibration_at_Γ_in_cm⁻¹": 62, "highest_vibration_at_Γ_without_the_longitudinal_shift_in_cm⁻¹": 504}, "notes_on_the_results": {"notes": ["Optical vibrations at Γ in cm⁻¹, each with the element that has the largest share of its kinetic energy: 62 (100% F), 115 (83% Zn), 161 (×2, 74% F), 238 (×2, 99% Zn), 239 (100% F), 240 (×2, 100% F), 294 (63% F), 330 (100% F), 353 (83% F), 374 (×2, 88% F), 504 (100% F). In a polar crystal these are the transverse frequencies.", "Each element's frequency in cm⁻¹, if one of its atoms moved in every primitive cell, all in step, with the other atoms held, as a root mean square over sites and directions: Zn 193 and F 287. That leaves out the forces between an atom and its own copies, the nearest 3.1 Å away, so an atom that moved alone could be far faster. The root mean square of all the frequencies at Γ, with the three acoustic ones as zero, is 259 cm⁻¹."]}, "run_times": {"this_calculation": ["Our DFT code, PBEsol DFPT Γ-point phonons with their ground state (6 atoms, 128 k-points): 29 s on 4 vCPUs (Intel Xeon)."]}}